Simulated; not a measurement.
{"formula": "Li2MnNpS4", "space_group": "P2/m", "property": "magnetic ground state among collinear orders", "method": {"name": "r²SCAN", "program": "dft", "known_error": "On compounds of Ce, Yb and the actinides in our tests, it told rightly whether a magnet has a net moment or is an antiferromagnet in 29 of 41, and gave moments to 30 of 43 that have no magnetic order."}, "notes": ["The moments are spins alone, and a site's is that within a sphere whose radius is about 0.4 of its atom's shortest bond.", "A label such as S1 counts that element's sites, in the structure's order.", "The values with spin–orbit coupling rest on a further run, with no atom moved and the spins started along c. All the others leave it out. A small change in an actinide's spin doesn't show that the coupling matters little.", "A partly filled 5f shell has several states in r²SCAN, and a calculation can end in one that is up to 0.1 eV per atom above the lowest, with another gap and another ranking of the magnetic orders.", "The moments on neptunium are the spins alone, without the orbital moment, which opposes the spin and is usually as large or larger. The real moments on neptunium, and their order, may be quite different, or they may vanish.", "The fillings of the 5f orbitals in these states weren't compared, so some of the difference between them may not be a coupling of the spins.", "r²SCAN puts the filled 5f levels of neptunium too high and the empty ones too low, so the real gap may be much wider than r²SCAN's."], "caution": "Some of these results are doubtful; see the notes after them.", "structure": {"cell": {"a": 6.446, "b": 3.859, "c": 6.498, "beta": 108.81}, "sites": [["Li", "1a", 0, 0, 0], ["Li", "1e", 0.5, 0.5, 0], ["Mn", "1f", 0, 0.5, 0.5], ["Np", "1g", 0.5, 0, 0.5], ["S", "2m", 0.238, 0, 0.7393], ["S", "2n", 0.2456, 0.5, 0.2489]], "relaxed_in": "r²SCAN", "starting_structure": "a calculated one from the Alexandria database"}, "values": {"magnetic_order": "antiferromagnetic", "kind_of_order_is_decided_in_this_method": true, "net_moment_μB_per_formula_unit": 0.0, "site_moments_μB": {"Mn": [4.36, -4.36], "Np": [2.91, -2.91], "S1": [0.09, -0.09, 0.0], "S2": [0.06, -0.06, 0.0]}, "with_spin_orbit": {"sizes_of_spin_moments_μB": {"Mn": 4.36, "Np": 2.76}}, "without_it_on_the_same_k_points": {"sizes_of_spin_moments_μB": {"Mn": 4.36, "Np": 2.91}}, "list_of_orders": [{"order": "the ground state's order (spins opposed in half of the Mn–Np pairs at 3.75 Å, none of the Mn–Mn pairs at 3.85 Å, all at 6.44 Å and none at 6.53 Å)", "energy_meV_per_magnetic_atom": -81}, {"order": "spins opposed in half of the Mn–Np pairs at 3.75 Å, none of the Mn–Mn pairs at 3.85 Å, all at 6.44 Å and all at 6.53 Å", "energy_meV_per_magnetic_atom": -81}, {"order": "spins opposed in half of the Mn–Np pairs at 3.75 Å, all of the Mn–Mn pairs at 3.85 Å, none at 6.44 Å and all at 6.53 Å", "energy_meV_per_magnetic_atom": -77}, {"order": "spins opposed in all of the Mn–Np pairs at 3.75 Å, none of the Mn–Mn pairs at 3.85 Å, none at 6.44 Å and all at 6.53 Å", "energy_meV_per_magnetic_atom": -73}, {"order": "Mn opposed to Np (spins opposed in all of the Mn–Np pairs at 3.75 Å, none of the Mn–Mn pairs at 3.85 Å, none at 6.44 Å and none at 6.53 Å)", "energy_meV_per_magnetic_atom": -71}, {"order": "parallel spins", "energy_meV_per_magnetic_atom": 0}]}, "ground_state": {"method": "r²SCAN", "program": "dft", "energy_above_hull_meV_per_atom": 12}, "notes_on_the_results": {"notes": ["By their coarse meshes of k-points, the list's energies can be several meV off.", "Spins are opposed in half of the Mn–Np pairs at 3.76 Å and in none of the Mn–Mn pairs at 3.86 Å. The spins form (100) layers 3.1 Å apart, two up and two down.", "This is the lowest state found from ten collinear starts. The list's distances and energies, per Mn or Np atom, are from rougher runs with fewer k-points, on the structure relaxed from parallel spins. With the two compared states relaxed and with the full k-points, this state lies 83 meV per Mn or Np atom below parallel spins. The list leaves out further states, from −77 up.", "In its magnetic order, a distortion shifts atoms by up to 0.01 Å, which is averaged out in the structure that is given."]}}